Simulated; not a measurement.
{"formula": "MgZnSe2", "space_group": "Pna2_1", "property": "point defect", "of": {"defect": "Li on Zn's site"}, "method": {"name": "r²SCAN+rVV10 supercell at one k-point, searched from several starting structures in PBEsol, corrected for its size, and set against HSE06's band edges", "program": "VASP 6.6.1, with our DFT code for the band edges and the permittivity, and pydefect 0.10.1 for the correction", "known_error": "Twenty-four acceptors' levels were 0.26 eV from measured ones on average, and mostly too deep, and localised holes were up to 0.8 eV too deep; formation energies were 0.5 eV off for Schottky and Frenkel pairs, nearly all in halides, and a like calculation of neutral oxygen vacancies was 0.8 eV off."}, "notes": ["Charges from +1 to −1 were calculated, in a supercell of 48 atoms whose images lie 9.7 Å apart. There, at one mean-value k-point, away from Γ, VASP relaxed nine defect structures with PBEsol, and then, with r²SCAN+rVV10, the best at each charge that the defect held. A relaxation stops, often at its first step in the second functional, once it is predicted to gain under 4 meV more in the first or 8 meV in the second, and that gain is counted. One that runs out of steps may have up to 50 meV left. The size correction (after Kumagai and Oba) uses a static permittivity of 7.7 to 8.1 by axis.", "The remaining notes are on the crystal's structure and ground state.", "The gap in r²SCAN+rVV10 is typically 20 to 30% too narrow, by our tests."], "caution": "Some of these results are doubtful; see the notes after them.", "structure": {"cell": {"a": 7.081, "b": 8.201, "c": 6.677}, "sites": [["Mg", "4a", 0.0867, 0.1235, 0], ["Zn", "4a", 0.0802, 0.6258, 0.0021], ["Se", "4a", 0.0743, 0.6182, 0.3691], ["Se", "4a", 0.0912, 0.1324, 0.3847]], "relaxed_in": "r²SCAN+rVV10", "starting_structure": "a calculated one from the Alexandria database"}, "values": {"host_band_gap_eV": 3.12, "stable_charges": [0, -1], "further_charges_may_be_stable": true, "transition_levels": [{"charges": "0/-1", "above_valence_band_eV": 0.55, "below_conduction_band_eV": 2.58, "kind": "hole localised at the defect"}], "formation_energy_with_fermi_level_at_valence_band_top_eV": {"+1": 1.39, "0": 1.05, "-1": 1.6}, "formation_energy_with_fermi_level_in_mid_gap_eV": 0.04, "growth_for_these_energies": {"favours_the_defect": "most", "chemical_potentials_from_elements_at_0_K_eV": {"Li": -2.1, "Zn": -1.59}, "in_equilibrium_with": ["the phases into which the crystal would decompose, in its place", "solid MgSe from the Materials Project", "solid ZnSe from the Materials Project", "solid Li₂Se from the Materials Project", "solid MgSe₂ from the Materials Project"]}, "unpaired_electrons": {"0": 1, "-1": 0}, "capture_of_a_carrier": {"charge_before": 0, "captures": "electron", "zero_phonon_line_eV": 2.58, "relaxation_energy_eV": 0.55, "mean_phonon_energy_meV": 28, "huang_rhys_factor": 19.8, "classical_barrier_to_nonradiative_capture_eV": 1.89, "emission_peak_if_radiative_eV": 2.03, "emission_width_at_300_K_eV": 0.41}}, "ground_state": {"method": "r²SCAN+rVV10", "program": "our DFT code", "energy_above_hull_meV_per_atom": 24, "magnetic_order": "none"}, "notes_on_the_results": {"notes": ["Aligned by the mean electrostatic potential, HSE06's valence-band top lies 0.33 eV below r²SCAN+rVV10's, and its conduction-band bottom 0.15 eV above r²SCAN+rVV10's, whose gap is 2.64 eV with the supercell's settings. Unless it is said below, a deep level stays put while those edges move, so its depth changes by that edge's shift.", "At the level (0/−1) the hole is localised on a single Se (one with 1 Li, 2 Mg and 1 Zn neighbours). Its energy is taken from the orbital that it empties, in the distorted cell with that orbital filled, since r²SCAN would spread it out, and moves with the valence-band top from r²SCAN to HSE06. It isn't known whether the defect can turn positive, since no starting structure put a second hole into the first one's distortion.", "At a charge of −1, it has 4 Se at 2.47 to 2.50 Å, where Zn had 4 Se at 2.45 Å. At a charge of 0 the defect has the localised hole. 64% of its orbital is on one Se, with 10% on another Se nearby. The first Se's bond to Zn, of 2.41 Å, lengthens by 0.06 Å, its bond to Li, of 2.49 Å, lengthens by 0.45 Å, and its 2 bonds to Mg, of 2.51 Å, lengthen by 0.09 Å. The Se moves 0.33 Å relative to those neighbours.", "At a charge of +1 it or the atoms near it can rearrange, but the best such structure that was found misses being stable by 0.34 eV where it comes nearest: it has 4 Se at 2.39 to 2.56 Å, where Zn had 4 Se at 2.45 Å, and lies 0.6 Å off the site, and 2 Se atoms have moved 0.7 to 0.9 Å off their sites, and two Se have formed a bond of 2.45 Å.", "These energies put the crystal 24 meV per atom above its competing phases of other formulas, which is within the functional's error, so it is taken as level with them, which narrows the chemical potentials' range or fixes them.", "At a charge of 0 the defect can capture an electron from the conduction-band bottom, which frees 2.58 eV. The atoms then move, by 3.8 amu^½ Å in mass-weighted distance, and give 0.55 eV to phonons, so the emission peaks at 2.03 eV. Of that relaxation, 0.10 eV is the correction for the cell's size, mostly for the ions' polarisation beyond it. The motion and its forces are only those within the cell. By the forces that set off that motion, the phonons' mean energy is 28 meV, and so the Huang–Rhys factor is 20. That makes the band 0.29 eV wide at half its height in the cold, and 0.41 eV at 300 K. The two states' parabolas cross 1.9 eV up, which is the classical barrier to capture without light. Any error in HSE06's gap passes into these energies. Stiff modes rule the phonons' mean energy, so the Huang–Rhys factor is a lower bound. In our tests in GaN, this method's emission peaks were 0.15 to 0.9 eV too low.", "With the Fermi level less than 1.52 eV below the conduction-band bottom its energy is below zero, so it would form until it had pushed the Fermi level back.", "Only the nearest neighbours are listed, so longer bonds may be left out. HSE06 often makes so wide a gap too narrow, by a few tenths of an eV or, in the widest, by over 2 eV, so levels may lie further from one edge or both than is given, and one just inside the true gap may be missed. The edges' error also passes into the formation energies of charged states, and of those with a shallow or localised carrier."]}, "run_times": {"this_property": ["Our DFT code, r²SCAN single point, 2 runs (16 atoms): 19 s (36 k-points) and 34 s (96 k-points) on 4 vCPUs (AMD EPYC).", "Our DFT code, r²SCAN single point with band energies (16 atoms, 36 k-points, bands at 72 k-points): 19 s on 16 vCPUs (AMD EPYC).", "Our DFT code, r²SCAN single point with band energies (16 atoms, 36 k-points, bands at 5 k-points): 22 s on 4 vCPUs (AMD EPYC).", "Our DFT code, HSE06 single point (16 atoms, 36 k-points): 2.2 min on 16 vCPUs (AMD EPYC).", "Our DFT code, r²SCAN single point with band energies (16 atoms, 54 k-points, bands at 4 k-points): 27 s on 4 vCPUs (AMD EPYC).", "Our DFT code, r²SCAN DFPT Γ-point phonons, permittivity and Born charges with their ground state (16 atoms, 48 k-points, further k-points of its own for the field's response): 2.1 min on 16 vCPUs (AMD EPYC).", "pydefect, finite-size charge corrections, 14 runs: 3 to 5 s each on 4 vCPUs (AMD EPYC), summing to 52 s.", "Its runs, timed or not, include those on the perfect crystal, and any on an element, but not those behind its hull of competing phases."]}}